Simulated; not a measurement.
{"formula": "C6H8MnN10O2", "space_group": "Aea2", "property": "phonon spectrum", "method": {"name": "harmonic phonons by finite displacements in r²SCAN+rVV10", "program": "The DFT code for the forces and phonopy 4.13 for the interpolation, with our own scripts for the force constants and sums", "known_error": "In our tests of r²SCAN on magnetic insulators, mostly with a U, the highest optical frequency at Γ, without any longitudinal shift, was typically 1% from the measured one and at worst 35% (17 crystals), and the entropy, which lacks the spins' part, up to 22% too low (4)."}, "notes": ["The force constants are from frozen waves at 6 distinct wavevectors, on a superlattice that is at least 14 Å across.", "The LO–TO splitting is from Born charges and ε∞ found by perturbation theory with PBEsol+U, on the crystal as relaxed in PBEsol+U, with a U of 3.9 eV on Mn, so the longitudinal modes and the highest frequency are less sure than the rest.", "The optical frequencies at Γ are without the shift of the longitudinal modes.", "The sums over the modes are given whether or not the crystal survives to each temperature, and leave out anharmonicity, thermal expansion and the spins' part.", "An instability between the calculated wavevectors could be missed, as could a weak one to a uniform strain.", "The Debye temperature is that of a Debye spectrum with the same mean frequency, and can lie far from the usual one, which rests on the sound waves.", "The dispersion's lines are in the reciprocal axes of the conventional cell, and run from Γ up to the wave that doubles the primitive cell. A point with * is interpolated, which is least sure for the lowest branches, and can make a real mode imaginary. At ζ = 0 the longitudinal modes have their shift for that direction. Only the lowest and the highest modes are listed, and … stands for the rest.", "Wavevectors q are in the reciprocal axes of the conventional cell. After ≡ comes the shortest equivalent one.", "The remaining notes are on the crystal's structure and ground state.", "Without a U, the gap in r²SCAN+rVV10 of a compound with moments on an open d shell can be several times too narrow.", "r²SCAN+rVV10 can choose the wrong magnetic order, or give one to a crystal that really has none."], "caution": "Some of these results are doubtful; see the notes after them.", "values": {"has_imaginary_modes": null, "highest_frequency_cm-1": 3346, "optical_frequencies_at_gamma_cm-1": [67, 70, 82, 86, 93, 94, 96, 102, 107, 109, 120, 125, 129, 130, 131, 138, 144, 151, 152, 156, 157, 158, 162, 163, 176, 181, 183, 185, 196, 206, 214, 217, 220, 228, 232, 236, 242, 245, 246, 258, 258, 268, 270, 369, 382, 382, 387, 409, 412, 414, 416, 424, 424, 430, 433, 578, 579, 579, 580, 618, 622, 622, 624, 729, 731, 733, 737, 762, 763, 764, 766, 767, 767, 775, 778, 834, 838, 840, 844, 986, 987, 989, 989, 1038, 1038, 1040, 1041, 1041, 1042, 1046, 1047, 1050, 1051, 1056, 1056, 1109, 1111, 1112, 1115, 1152, 1153, 1156, 1160, 1165, 1166, 1166, 1166, 1243, 1243, 1246, 1246, 1292, 1295, 1296, 1301, 1374, 1375, 1383, 1385, 1413, 1414, 1414, 1418, 1448, 1448, 1451, 1453, 1472, 1474, 1494, 1495, 1519, 1522, 1523, 1524, 1583, 1596, 1604, 1611, 1668, 1669, 1673, 1676, 3037, 3037, 3037, 3038, 3124, 3124, 3126, 3126, 3176, 3176, 3179, 3179, 3322, 3323, 3330, 3333], "highest_longitudinal_frequency_at_gamma_cm-1": 3346, "frequencies_at_zone_boundary_cm-1": {"q = (0, 0, 1) ≡ (0, 1, 0)": [30, 41, 57, 65, 65, 73, 79, 80, 88, 93, 93, 101, 112, 117, 126, 126, 138, 138, 141, 141, 144, 146, 148, 152, 164, 166, 167, 174, 182, 193, 196, 198, 202, 211, 213, 217, 227, 232, 239, 245, 248, 252, 260, 260, 272, 282, 375, 378, 380, 385, 413, 414, 414, 418, 420, 420, 432, 434, 578, 578, 579, 581, 619, 621, 621, 625, 729, 733, 733, 736, 764, 765, 765, 765, 767, 770, 772, 775, 833, 839, 840, 845, 986, 987, 987, 990, 1037, 1037, 1042, 1043, 1043, 1044, 1047, 1048, 1048, 1050, 1055, 1055, 1109, 1111, 1112, 1116, 1153, 1154, 1156, 1157, 1165, 1165, 1167, 1167, 1242, 1243, 1246, 1247, 1292, 1293, 1298, 1302, 1374, 1375, 1381, 1384, 1412, 1414, 1417, 1419, 1449, 1449, 1449, 1450, 1473, 1478, 1495, 1495, 1517, 1523, 1523, 1526, 1588, 1600, 1604, 1607, 1664, 1669, 1676, 1688, 3036, 3037, 3038, 3038, 3124, 3124, 3125, 3126, 3176, 3176, 3178, 3179, 3323, 3324, 3335, 3338], "q = (1/2, 1/2, 1/2)": [35, 35, 66, 66, 69, 69, 84, 84, 96, 96, 104, 104, 114, 114, 126, 126, 132, 132, 144, 144, 149, 149, 155, 155, 161, 161, 171, 171, 180, 180, 193, 193, 199, 199, 221, 221, 236, 236, 238, 238, 250, 250, 255, 255, 276, 276, 379, 379, 381, 381, 412, 412, 414, 414, 420, 420, 437, 437, 579, 579, 579, 579, 619, 619, 624, 624, 732, 732, 734, 734, 765, 765, 765, 765, 770, 770, 774, 774, 837, 837, 841, 841, 988, 988, 988, 988, 1038, 1038, 1041, 1041, 1043, 1043, 1047, 1047, 1050, 1050, 1056, 1056, 1111, 1111, 1113, 1113, 1155, 1155, 1155, 1155, 1166, 1166, 1166, 1166, 1243, 1243, 1246, 1246, 1296, 1296, 1297, 1297, 1374, 1374, 1383, 1383, 1415, 1415, 1416, 1416, 1449, 1449, 1451, 1451, 1474, 1474, 1495, 1495, 1521, 1521, 1523, 1523, 1598, 1598, 1606, 1606, 1672, 1672, 1675, 1675, 3036, 3036, 3038, 3038, 3124, 3124, 3125, 3125, 3176, 3176, 3179, 3179, 3327, 3327, 3332, 3332], "q = (1/2, 0, 0)": [46, 46, 62, 62, 65, 65, 85, 85, 96, 96, 102, 102, 112, 112, 121, 121, 137, 137, 141, 141, 149, 149, 151, 151, 164, 164, 171, 171, 186, 186, 196, 196, 198, 198, 223, 223, 236, 236, 239, 239, 246, 246, 261, 261, 269, 269, 374, 374, 386, 386, 412, 412, 415, 415, 425, 425, 431, 431, 578, 578, 580, 580, 622, 622, 623, 623, 730, 730, 736, 736, 762, 762, 765, 765, 767, 767, 780, 780, 836, 836, 842, 842, 987, 987, 989, 989, 1039, 1039, 1040, 1040, 1042, 1042, 1047, 1047, 1051, 1051, 1056, 1056, 1110, 1110, 1113, 1113, 1152, 1152, 1158, 1158, 1165, 1165, 1166, 1166, 1243, 1243, 1247, 1247, 1293, 1293, 1300, 1300, 1374, 1374, 1384, 1384, 1414, 1414, 1417, 1417, 1448, 1448, 1452, 1452, 1473, 1473, 1494, 1494, 1521, 1521, 1524, 1524, 1592, 1592, 1618, 1618, 1671, 1671, 1674, 1674, 3037, 3037, 3037, 3037, 3124, 3124, 3125, 3125, 3176, 3176, 3179, 3179, 3322, 3322, 3333, 3333], "q = (1/2, 0, 1) ≡ (1/2, 1, 0)": [50, 50, 58, 58, 74, 74, 82, 82, 88, 88, 100, 100, 111, 111, 118, 118, 133, 133, 137, 137, 145, 145, 156, 156, 161, 161, 179, 179, 189, 189, 198, 198, 202, 202, 222, 222, 229, 229, 239, 239, 249, 249, 260, 260, 276, 276, 376, 376, 382, 382, 414, 414, 416, 416, 421, 421, 433, 433, 578, 578, 580, 580, 621, 621, 623, 623, 731, 731, 735, 735, 764, 764, 765, 765, 768, 768, 775, 775, 835, 835, 843, 843, 986, 986, 989, 989, 1037, 1037, 1042, 1042, 1044, 1044, 1047, 1047, 1050, 1050, 1055, 1055, 1110, 1110, 1114, 1114, 1154, 1154, 1156, 1156, 1165, 1165, 1167, 1167, 1243, 1243, 1246, 1246, 1292, 1292, 1300, 1300, 1374, 1374, 1382, 1382, 1413, 1413, 1418, 1418, 1449, 1449, 1449, 1449, 1476, 1476, 1495, 1495, 1519, 1519, 1524, 1524, 1596, 1596, 1605, 1605, 1667, 1667, 1682, 1682, 3036, 3036, 3038, 3038, 3124, 3124, 3125, 3125, 3176, 3176, 3179, 3179, 3324, 3324, 3336, 3336], "q = (0, 1/2, 1/2)": [56, 56, 67, 67, 71, 71, 85, 85, 93, 93, 104, 104, 112, 112, 114, 114, 133, 133, 138, 138, 148, 148, 156, 156, 162, 162, 173, 173, 184, 184, 194, 194, 207, 207, 213, 213, 234, 234, 237, 237, 251, 251, 257, 257, 277, 277, 377, 377, 383, 383, 411, 411, 415, 415, 421, 421, 436, 436, 579, 579, 580, 580, 619, 619, 624, 624, 731, 731, 734, 734, 765, 765, 765, 765, 770, 770, 773, 773, 837, 837, 841, 841, 987, 987, 989, 989, 1038, 1038, 1041, 1041, 1043, 1043, 1048, 1048, 1049, 1049, 1056, 1056, 1111, 1111, 1114, 1114, 1154, 1154, 1156, 1156, 1166, 1166, 1166, 1166, 1243, 1243, 1246, 1246, 1296, 1296, 1298, 1298, 1374, 1374, 1383, 1383, 1414, 1414, 1417, 1417, 1449, 1449, 1451, 1451, 1474, 1474, 1495, 1495, 1521, 1521, 1524, 1524, 1594, 1594, 1607, 1607, 1669, 1669, 1678, 1678, 3036, 3036, 3038, 3038, 3124, 3124, 3125, 3125, 3176, 3176, 3179, 3179, 3327, 3327, 3332, 3332]}, "dispersion_cm-1": {"(ζ, 0, 0)": {"ζ = 0": [0, 0, 0, 67, 70, 82, 86, 93, 94, 96, 102, 107, 109, 120, 125, 130, 130, "…", 3179, 3179, 3322, 3323, 3333, 3334], "ζ = 1/4*": [25, 32, 42, 64, 66, 76, 87, 91, 91, 99, 102, 108, 111, 120, 121, 123, "…", 3179, 3179, 3322, 3323, 3333, 3333], "ζ = 1/2": [46, 46, 62, 62, 65, 65, 85, 85, 96, 96, 102, 102, 112, 112, 121, 121, 137, 137, 141, 141, 149, 149, 151, 151, 164, 164, 171, 171, 186, 186, "…", 3125, 3125, 3176, 3176, 3179, 3179, 3322, 3322, 3333, 3333]}, "(0, ζ, 0)": {"ζ = 0": [0, 0, 0, 69, 70, 82, 86, 93, 94, 96, 102, 107, 110, 120, 125, 129, 130, "…", 3179, 3179, 3322, 3330, 3333, 3346], "ζ = 1/2*": [24, 33, 63, 68, 68, 80, 82, 88, 95, 95, 97, 112, 114, 117, 119, 130, "…", 3179, 3327, 3328, 3329, 3343], "ζ = 1": [30, 41, 57, 65, 65, 73, 79, 80, 88, 93, 93, 101, 112, 117, 126, "…", 3179, 3323, 3324, 3335, 3338]}, "(0, 0, ζ)": {"ζ = 0": [0, 0, 0, 67, 70, 82, 86, 93, 95, 96, 102, 107, 109, 120, 125, 129, 130, "…", 3179, 3179, 3323, 3324, 3330, 3333], "ζ = 1/2*": [29, 51, 60, 62, 70, 79, 84, 84, 84, 95, 97, 99, 110, 120, 120, "…", 3179, 3323, 3324, 3333, 3334], "ζ = 1": [30, 41, 57, 65, 65, 73, 79, 80, 88, 93, 93, 101, 112, 117, 126, "…", 3179, 3323, 3324, 3335, 3338]}}, "density_of_states": {"bin_width_cm-1": 200, "percent_of_modes": [20, 11, 7, 10, 5, 15, 7, 11, 4, 0, 0, 0, 0, 0, 0, 7, 2]}, "mean_frequency_cm-1": 1004, "mean_frequency_by_element_cm-1": {"Mn": 183, "C": 899, "O": 503, "N": 724, "H": 1659}, "debye_temperature_of_the_mean_frequency_K": 1926, "widest_gap_cm-1": 1342, "branch_groups": [{"branches": 44, "range_cm-1": [0, 261], "kinetic_energy_percent": {"N": 43, "C": 19, "H": 14, "O": 13, "Mn": 12}}, {"branches": 2, "range_cm-1": [268, 283], "kinetic_energy_percent": {"Mn": 33, "C": 26, "O": 19, "H": 14}}, {"branches": 4, "range_cm-1": [369, 387], "kinetic_energy_percent": {"N": 59, "C": 27}}, {"branches": 8, "range_cm-1": [409, 437], "kinetic_energy_percent": {"N": 38, "C": 30, "O": 20, "H": 10}}, {"branches": 4, "range_cm-1": [578, 582], "kinetic_energy_percent": {"C": 44, "H": 25, "N": 18, "O": 13}}, {"branches": 4, "range_cm-1": [617, 626], "kinetic_energy_percent": {"C": 40, "O": 21, "N": 20, "H": 19}}, {"branches": 4, "range_cm-1": [729, 737], "kinetic_energy_percent": {"N": 93}}, {"branches": 8, "range_cm-1": [762, 781], "kinetic_energy_percent": {"H": 43, "C": 31, "N": 26}}, {"branches": 4, "range_cm-1": [833, 845], "kinetic_energy_percent": {"N": 70, "C": 16, "H": 11}}, {"branches": 4, "range_cm-1": [986, 990], "kinetic_energy_percent": {"N": 41, "C": 26, "O": 17, "H": 15}}, {"branches": 12, "range_cm-1": [1037, 1056], "kinetic_energy_percent": {"H": 36, "N": 35, "C": 25}}, {"branches": 4, "range_cm-1": [1109, 1116], "kinetic_energy_percent": {"N": 91}}, {"branches": 8, "range_cm-1": [1152, 1168], "kinetic_energy_percent": {"N": 98}}, {"branches": 4, "range_cm-1": [1242, 1247], "kinetic_energy_percent": {"N": 98}}, {"branches": 4, "range_cm-1": [1292, 1302], "kinetic_energy_percent": {"H": 47, "C": 37, "N": 11}}, {"branches": 4, "range_cm-1": [1374, 1385], "kinetic_energy_percent": {"H": 74, "C": 23}}, {"branches": 4, "range_cm-1": [1412, 1420], "kinetic_energy_percent": {"C": 54, "N": 30, "H": 15}}, {"branches": 4, "range_cm-1": [1448, 1453], "kinetic_energy_percent": {"H": 90}}, {"branches": 2, "range_cm-1": [1472, 1478], "kinetic_energy_percent": {"H": 82, "C": 16}}, {"branches": 2, "range_cm-1": [1494, 1495], "kinetic_energy_percent": {"H": 82, "C": 16}}, {"branches": 4, "range_cm-1": [1517, 1526], "kinetic_energy_percent": {"C": 71, "N": 15, "H": 14}}, {"branches": 4, "range_cm-1": [1583, 1618], "kinetic_energy_percent": {"C": 36, "H": 30, "N": 29}}, {"branches": 4, "range_cm-1": [1664, 1694], "kinetic_energy_percent": {"C": 57, "O": 20, "H": 15}}, {"branches": 4, "range_cm-1": [3036, 3038], "kinetic_energy_percent": {"H": 96}}, {"branches": 4, "range_cm-1": [3124, 3126], "kinetic_energy_percent": {"H": 92}}, {"branches": 4, "range_cm-1": [3176, 3179], "kinetic_energy_percent": {"H": 91}}, {"branches": 4, "range_cm-1": [3322, 3346], "kinetic_energy_percent": {"H": 92}}], "zero_point_energy_meV_per_atom": 186.7, "vibrational_free_energy_meV_per_atom": {"50 K": 186, "100 K": 185, "200 K": 179, "298 K": 169, "600 K": 118, "1000 K": 11}, "vibrational_entropy_J_per_K_mol_atoms": {"50 K": 1.1, "100 K": 3.5, "200 K": 7.9, "298 K": 11.6, "600 K": 20.9, "1000 K": 30.3}, "isochoric_heat_capacity_J_per_K_mol_atoms": {"50 K": 2.2, "100 K": 4.8, "200 K": 8.0, "298 K": 10.5, "600 K": 16.4, "1000 K": 20.2}, "isochoric_specific_heat_at_298_K_J_per_g_K": 0.92, "mean_on_site_force_constant_N_per_m": {"Mn": 133, "C": 868, "O": 444, "N": 641, "H": 234}, "rms_displacement_along_one_axis_at_298_K_Å": null, "rms_displacement_along_one_axis_at_0_K_Å": null, "rms_displacement_by_axis_at_298_K_Å": null}, "structure": {"cell": {"a": 9.486, "b": 12.083, "c": 8.851}, "sites": [["Mn", "4a", 0, 0, 0.0031], ["C", "8b", 0.0085, 0.1379, 0.4937], ["C", "8b", 0.0331, 0.2488, 0.5613], ["C", "8b", 0.2062, 0.3525, 0.7053], ["O", "8b", 0.0447, 0.1713, 0.0331], ["N", "8b", 0.1482, 0.2561, 0.651], ["N", "8b", 0.1672, 0.4555, 0.6681], ["N", "8b", 0.1575, 0.4592, 0.3218], ["N", "8b", 0.1856, 0.3517, 0.3007], ["N", "8b", 0.2439, 0.0215, 0.7441], ["H", "8b", 0.0526, 0.1397, 0.3794], ["H", "8b", 0.0622, 0.0734, 0.5569], ["H", "8b", 0.1039, 0.3786, -0.014], ["H", "8b", 0.1994, 0.1844, 0.6798]], "relaxed_in": "r²SCAN+rVV10", "starting_structure": "a measured one from the Crystallography Open Database"}, "ground_state": {"method": "r²SCAN+rVV10", "program": "dft", "energy_above_hull_meV_per_atom": 203, "magnetic_order": "antiferromagnetic"}, "notes_on_the_results": {"notes": ["The mode of 30 cm⁻¹ at the zone-boundary point q = (0, 0, 1) ≡ (0, 1, 0) is within the calculation's noise of zero, and so might be imaginary.", "The zone's boundary is listed only where a wave doubles the cell. The softest mode there has 27% of its kinetic energy on N, 26% on C, 23% on Mn and 16% on H. H moves furthest.", "A mode at Γ or on the zone's boundary is too soft, beside the calculation's noise, to be sure of its frequency or that it's real, so the displacements are unsettled and may be far off, and the sums at 50 to 200 K are less sure than the rest.", "The forces are those of its calculated antiferromagnetic order at 0 K.", "The remaining notes are on the crystal's structure and ground state.", "In rougher runs, whose k-points may differ, another magnetic order lies only 2.5 meV per Mn above the one that is given, and has a gap in r²SCAN+rVV10 that is about 0.3 eV narrower."]}, "run_times": {"this_property": ["r²SCAN+rVV10 single point, 368 runs (spin-polarised): from 38 s (54 atoms, 64 k-points) to 2.5 min (108 atoms, 32 k-points) on 16 vCPUs (AMD EPYC), summing to 8.3 h.", "PBEsol+U single point (54 atoms, 3×3×3 k-mesh, spin-polarised): 16 s on 16 vCPUs (AMD EPYC).", "PBEsol+U relaxation, 2 runs (54 atoms, spin-polarised): 39 s (72 k-points, 2 steps) and 59 s (3×3×3 k-mesh, 13 steps) on 16 vCPUs (AMD EPYC).", "PBEsol+U single point with band energies, 3 runs (54 atoms, 72 k-points, spin-polarised): from 42 s (bands at 23 k-points) to 50 s (bands at 44 k-points) on 16 vCPUs (AMD EPYC), summing to 2.4 min.", "PBEsol+U DFPT permittivity and Born charges with their ground state (54 atoms, 16 k-points, further k-points of its own for the field's response, spin-polarised): 56 s on 16 vCPUs (AMD EPYC).", "phonopy, phonon spectrum and thermal properties from given force constants (54 atoms): 13 s on 4 vCPUs (AMD EPYC).", "phonopy, phonon density of states from given force constants (54 atoms): 5 s on 4 vCPUs (AMD EPYC).", "phonopy, phonon dispersion from given force constants (54 atoms): 3 s on 4 vCPUs (AMD EPYC).", "Together these used 134 vCPU-hours."]}}